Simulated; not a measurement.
{"formula": "Y5ScN6", "space_group": "C2/m", "property": "point defect", "of": {"defect": "Y vacancy", "site": ["Y", "4g", 0, 0.335, 0]}, "method": {"name": "HSE06 supercell at one k-point, with the atoms held where r²SCAN left them after a search in PBEsol, and corrected for its size", "program": "VASP 6.6.1, with our DFT code for the band gap and the permittivities, and pydefect 0.10.1 for the correction"}, "notes": ["At a charge of −1 or above, the vacancy's holes can bond the anions around it in many ways. So further starting structures brought those anions together, or moved one towards the empty site. The most promising new structures, if any, were also relaxed in r²SCAN, and count where it finds them clearly lower. A still lower one isn't ruled out.", "Only the nearest neighbours are listed, so longer bonds may be left out."], "caution": "Some of these results are doubtful; see the notes after them.", "values": {"host_band_gap_eV": 1.07}, "structure": {"cell": {"a": 5.923, "b": 10.26, "c": 5.92, "beta": 109.47}, "sites": [["Y", "2a", 0, 0, 0], ["Y", "4g", 0, 0.335, 0], ["Y", "4h", 0, 0.1669, 0.5], ["Sc", "2d", 0, 0.5, 0.5], ["N", "4i", 0.2568, 0, 0.7452], ["N", "8j", 0.2443, 0.3375, 0.7455]], "relaxed_in": "r²SCAN", "starting_structure": "a calculated one from the Alexandria database"}, "ground_state": {"method": "r²SCAN", "program": "our DFT code", "energy_above_hull_meV_per_atom": 35, "magnetic_order": "none"}, "notes_on_the_results": {"notes": ["Charges from +3 to −3 were calculated, in a supercell of 60 atoms whose images lie 9.7 Å apart. There, at one mean-value k-point, away from Γ, VASP relaxed 52 defect structures with PBEsol, and then, with r²SCAN, the best at each charge that the defect held. A relaxation stops, often at its first step in the second functional, once it is predicted to gain under 4 meV more in the first or 8 meV in the second, and that gain is counted. One that runs out of steps may have up to 50 meV left. The size correction (after Kumagai and Oba) uses a static permittivity of 94 to 135 by axis. Of three sites it is on the one that is lowest at a charge of −3, by 0.11 and 0.45 eV in PBEsol. Its other charges were started only there, and on another site its levels may differ.", "VASP then ran HSE06 on seven of the defect's structures and on the perfect cell, with the atoms held. Those are the states that were stable in r²SCAN or might become so, and the hybrid hasn't tested any other charge. The valence-band top is the perfect cell's highest level, moved by r²SCAN's step from its k-point to the true top, and the gap of 1.1 eV is HSE06's by our DFT code.", "As the Fermi level rises through the gap, the defect's charge seems to go from +3 to −3. (+3/−3) isn't settled: at a charge of 0, a further electron may well be held like the one before it, but this method can't show by how much. The charge of +3 may not be stable at all, since the state at a charge of −1 may lie lower. The charge of −3 may not be stable at all, since the state at a charge of 0 may lie lower.", "Counting from the valence-band top, the study from r²SCAN's energies, in the same gap, has (+3/−3) unsettled at 0.45 eV. Not all of that study's levels are settled.", "At a charge of −3, its 6 nearest N (at first 2.40 to 2.49 Å away) move about 0.2 Å outwards. At a charge of +3, one N atom nearby moves 2.1 Å, and then has 2 N at 1.34 Å.", "At a charge of +2, HSE06 leaves a force of 1.3 eV/Å, net of any in the perfect cell, on an atom of a localised state that misses being stable by 0.32 eV, so that state might gain up to some tenths of an eV by relaxing.", "These further numbers aren't settled. By HSE06's own states, at +3, +2, +1, 0, −1, −2 and −3, (−1/−2) lies 0.85 eV inside the valence band, (+3/−3) lies 0.53 eV above the valence-band top and (+1/0) lies 0.01 eV inside the conduction band.", "The remaining notes are on the crystal's structure and ground state.", "At its size, the gap in r²SCAN is typically 20 to 40% too narrow, by our tests, and can be under half the real one."], "on_the_method": {"known_error": "This sort of defect wasn't checked systematically, but donors' levels deeper than 0.1 eV were 0.3 eV from measured ones on average, and anion vacancies' 0.5 eV."}}, "run_times": {"this_property": ["Our DFT code, r²SCAN single point (12 atoms, 4×4×4 k-mesh): 7 s on 4 vCPUs (AMD EPYC).", "Our DFT code, HSE06 single point with band energies (12 atoms, 100 k-points, bands at 5 k-points): 63 s on 16 vCPUs (AMD EPYC).", "Our DFT code, r²SCAN single point with band energies (12 atoms, 5×5×5 k-mesh, bands at 4 k-points): 13 s on 4 vCPUs (AMD EPYC).", "Our DFT code, r²SCAN DFPT Γ-point phonons, permittivity and Born charges with their ground state (12 atoms, 135 k-points, 525-point k-mesh for the density and further k-points of its own for the field's response): 1.7 min on 16 vCPUs (AMD EPYC).", "pydefect, finite-size charge corrections, 66 runs: 1 to 4 s each on 4 vCPUs, summing to 2.4 min.", "Its runs, timed or not, include those on the perfect crystal, and the semilocal search for the defect's structures."]}}